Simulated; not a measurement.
{"material": "amorphous SiO₂/largely crystalline HfO₂ with an oxide layer of 50% Ag and 50% Sn", "family": "dipole layers between amorphous silica and largely crystalline hafnia", "design": {"dopant": "Ag", "codopant": "Sn", "share": 50}, "added_cations_1e14_per_cm2": {"Ag": 3.63, "Sn": 3.63}, "method": "Learned potentials made this structure. NEP89 quenched the two films, and PET-MAD relaxed them, and then, with every mass set to 25 u, melted the middle of the stack at 5000 K, held it at 3200 K for 4.5 ps, cooled it to 1400 K in 9 ps and then to 100 K, and relaxed it. r²SCAN at 500 eV (PAW, Γ point, dipole correction) then relaxed it for up to 12 steps, towards 0.12 eV/Å. Atoms tagged 0 stayed where the potentials put them, and those tagged 2 moved as one body. The undoped stacks' and crystalline oxides' values were calculated beforehand in the DFT code, with the same PAW files. A threshold shift is the vacuum step of a blank, which is the same stack with a layer of HfO₂, less this stack's.", "check_against_measurements": "This method missed its check: for six elements, differences between mean shifts were 0.32 V off, where 0.25 was allowed and predicting no change gives 0.44. That supports a large change's direction, and not its size. The other quantities are unchecked. No measured shift was compared for Ag. No measured shift was compared for Sn.", "limits": "There is no silicon channel, gate metal or fixed charge, and the layer was put at the interface by hand. The potentials have no explicit long-range electrostatics. PET-MAD's energies favour large dipoles more than r²SCAN's do, so it probably exaggerates differences between layers. The slab's free faces can set its gap. The melt's height is fixed by an assumed volume for each oxide, which the added thickness mostly repeats.", "note": "This is one small glass. Its step scatters from glass to glass by 0.6 to 1.2 V, depending on the layer, so only the mean of many is a prediction. A state's shares are as the DFT code divides it among the atoms, and another division would give other shares.", "zero_of_the_shifts": "The blank only adds HfO₂ to HfO₂, which should shift nothing, yet its vacuum step lies 0.26 ± 0.05 V from that of the stack with no layer, for an unknown cause. So the zero of these shifts is unsure by about that much, and those from the blank were mostly more negative than the measured ones.", "threshold_shift_of_all_cells_V": {"mean": -0.548, "standard_error": 0.089, "cells": 108, "mean_from_the_stack_with_no_layer": -0.274}, "r2SCAN": {"vacuum_step_hafnia_less_silica_eV": -0.149, "slab_gap_eV": 1.538, "highest_filled_state_shares": {"O": 0.54, "Si": 0.0, "Hf": 0.02, "Ag": 0.43, "Sn": 0.01}, "lowest_empty_state_shares": {"O": 0.49, "Si": 0.02, "Hf": 0.02, "Ag": 0.23, "Sn": 0.23}, "threshold_shift_V": -1.676, "largest_force_left_eV_per_angstrom": 0.075, "dopants": {"Ag": {"effective_coordination_number": 3.06, "oxygen_bond_angstrom": 2.279, "share_of_its_oxygens_on_Si": 0.45, "share_of_its_oxygens_on_Hf": 0.55}, "Sn": {"effective_coordination_number": 4.82, "oxygen_bond_angstrom": 2.018, "share_of_its_oxygens_on_Si": 0.31, "share_of_its_oxygens_on_Hf": 0.5}}, "Si_O_Si_bridges": 44, "oxygens_on_one_Si": 8, "O_O_bonds": 0}, "structure_from_the_learned_potentials": {"cell_angstrom": [10.5, 10.5, 29.0], "elements": "O Si O O O O O O Si Si O O O Si O O O Si O O Si O O O Si Si O Si Si Si Si O O O O O O Si Si O Si O Si O O O O O Si Si O O O Si O O O Si O O Si O Si O O Si Si O O O O O Hf O O O Hf O O O O O O O O O Hf O Hf O O O O O O O Hf O O O O O Hf O Hf O O O Hf O Hf Hf Hf O O O Hf O Hf Hf O O O Hf Hf O Hf O Hf O O Hf O O O Hf O Hf Hf Hf O Hf O O Ag O Sn O Sn Sn Ag Ag O O O O Sn O O O Ag O", "tags": "110000110001111101010001101100011000100010010101110001001001010101101000212111222211222212122122111221111212222212121111211221222122111112122111111111111111111111", "positions_angstrom": [[9.78, 6.596, 11.909], [0.808, 1.112, 9.365], [7.84, 9.416, 5.748], [8.157, 5.403, 7.537], [1.144, 0.239, 5.995], [3.814, 4.537, 5.735], [6.062, 8.849, 10.437], [6.629, 0.899, 9.83], [5.002, 1.686, 6.27], [2.759, 5.348, 6.698], [5.724, 2.92, 5.524], [5.086, 2.974, 10.162], [4.19, 10.424, 9.918], [5.206, 9.446, 16.628], [7.709, 4.972, 12.268], [5.984, 6.989, 12.358], [7.448, 3.324, 9.046], [8.633, 5.709, 11.146], [1.737, 1.59, 8.117], [3.08, 9.625, 12.321], [8.158, 5.497, 5.91], [0.932, 2.723, 5.797], [3.029, 6.828, 6.116], [9.3, 4.813, 9.99], [9.637, 8.259, 11.831], [9.995, 9.21, 8.8], [9.896, 8.613, 10.275], [1.915, 2.848, 11.488], [6.322, 9.556, 6.314], [4.019, 7.942, 6.732], [8.679, 4.283, 8.588], [4.99, 5.564, 10.147], [7.644, 6.743, 10.361], [1.177, 5.092, 6.597], [6.14, 9.698, 7.932], [0.122, 8.522, 5.752], [2.965, 1.628, 11.696], [4.744, 5.787, 8.594], [5.435, 4.437, 5.979], [9.903, 0.354, 8.85], [6.268, 5.447, 12.924], [5.652, 0.36, 5.654], [0.051, 3.935, 6.375], [6.669, 2.216, 19.465], [9.838, 3.474, 7.769], [5.106, 4.43, 12.41], [8.956, 8.503, 7.788], [1.609, 10.494, 10.248], [3.018, 0.119, 11.041], [6.188, 2.322, 9.18], [4.578, 7.365, 8.169], [5.369, 8.294, 5.9], [9.338, 4.465, 5.421], [6.903, 7.837, 11.308], [8.583, 6.984, 5.51], [2.973, 9.179, 6.641], [0.762, 2.399, 10.411], [1.333, 9.26, 6.599], [5.412, 1.902, 7.816], [2.852, 4.108, 11.029], [9.041, 8.372, 6.166], [5.956, 8.482, 15.506], [1.845, 1.586, 6.497], [8.065, 8.593, 12.147], [5.596, 4.886, 7.541], [4.474, 4.227, 10.949], [5.734, 10.086, 9.468], [3.397, 1.702, 6.088], [0.027, 9.001, 12.888], [3.217, 5.222, 8.281], [0.969, 8.95, 8.155], [6.674, 5.241, 5.28], [6.587, 7.724, 23.293], [1.177, 0.707, 17.525], [0.044, 5.986, 23.667], [9.117, 0.817, 18.077], [8.151, 9.368, 18.241], [9.399, 2.516, 20.051], [2.485, 9.482, 23.714], [5.29, 9.473, 23.663], [2.804, 4.226, 21.89], [0.084, 4.237, 21.703], [4.223, 9.411, 20.176], [6.996, 4.245, 18.027], [2.486, 5.976, 23.708], [8.06, 0.727, 21.902], [6.586, 0.725, 23.29], [7.732, 9.478, 23.72], [0.417, 4.283, 19.606], [0.091, 0.728, 21.707], [9.493, 7.718, 18.244], [0.036, 2.489, 23.657], [2.81, 0.727, 21.899], [8.817, 9.524, 16.242], [5.341, 7.718, 21.705], [8.062, 7.731, 21.909], [2.523, 9.516, 17.558], [4.182, 4.02, 18.176], [3.692, 0.695, 18.227], [5.333, 4.223, 21.697], [2.48, 2.481, 23.709], [8.225, 6.084, 16.35], [5.262, 0.586, 19.541], [9.427, 9.551, 20.002], [2.82, 2.536, 18.072], [0.092, 7.743, 21.714], [1.142, 9.13, 15.849], [8.056, 4.233, 21.897], [3.924, 5.976, 22.18], [7.727, 2.478, 23.708], [9.174, 5.981, 22.193], [1.336, 4.23, 23.287], [3.003, 5.844, 18.279], [5.339, 0.72, 21.702], [4.487, 8.575, 17.863], [5.289, 5.969, 23.659], [5.547, 7.82, 19.605], [9.508, 5.956, 20.093], [0.476, 7.726, 19.601], [8.228, 5.953, 18.462], [5.285, 2.476, 23.656], [9.511, 4.272, 18.159], [6.156, 5.48, 14.49], [1.342, 7.731, 23.297], [1.337, 0.73, 23.291], [4.538, 6.151, 16.833], [3.926, 9.477, 22.185], [7.732, 5.974, 23.718], [9.17, 2.482, 22.183], [10.007, 2.262, 15.682], [0.042, 9.489, 23.678], [3.92, 2.477, 22.179], [4.212, 2.424, 20.078], [6.686, 5.976, 19.83], [6.732, 9.52, 19.74], [8.287, 2.674, 18.385], [1.445, 9.555, 19.453], [6.582, 4.226, 23.285], [0.22, 0.691, 19.536], [9.178, 9.482, 22.197], [2.811, 7.729, 21.902], [5.597, 4.111, 19.56], [1.412, 2.403, 19.584], [1.53, 5.986, 19.871], [9.931, 7.423, 15.73], [1.689, 4.36, 17.96], [10.282, 0.285, 16.069], [6.249, 10.446, 17.4], [6.351, 6.601, 16.105], [1.264, 2.548, 14.789], [3.289, 6.591, 15.245], [4.72, 8.63, 13.596], [2.218, 7.366, 13.695], [1.938, 7.569, 17.946], [6.913, 7.644, 17.964], [1.23, 3.335, 12.918], [1.726, 9.268, 13.862], [3.81, 9.899, 15.892], [1.046, 0.636, 14.263], [2.72, 2.717, 16.009], [1.286, 5.533, 13.253], [4.188, 6.088, 19.905]]}, "structure_after_r2SCAN": {"cell_angstrom": [10.5, 10.5, 29.0], "elements": "O Si O O O O O O Si Si O O O Si O O O Si O O Si O O O Si Si O Si Si Si Si O O O O O O Si Si O Si O Si O O O O O Si Si O O O Si O O O Si O O Si O Si O O Si Si O O O O O Hf O O O Hf O O O O O O O O O Hf O Hf O O O O O O O Hf O O O O O Hf O Hf O O O Hf O Hf Hf Hf O O O Hf O Hf Hf O O O Hf Hf O Hf O Hf O O Hf O O O Hf O Hf Hf Hf O Hf O O Ag O Sn O Sn Sn Ag Ag O O O O Sn O O O Ag O", "tags": "110000110001111101010001101100011000100010010101110001001001010101101000212111222211222212122122111221111212222212121111211221222122111112122111111111111111111111", "positions_angstrom": [[9.812, 6.534, 11.891], [0.819, 1.103, 9.375], [7.84, 9.416, 5.748], [8.157, 5.403, 7.537], [1.144, 0.239, 5.995], [3.814, 4.537, 5.735], [6.13, 8.881, 10.487], [6.663, 0.903, 9.82], [5.002, 1.686, 6.27], [2.759, 5.348, 6.698], [5.724, 2.92, 5.524], [5.09, 2.974, 10.155], [4.224, 10.42, 9.804], [5.945, 9.157, 16.418], [7.725, 4.826, 11.993], [6.126, 6.922, 12.343], [7.448, 3.324, 9.046], [8.69, 5.704, 11.05], [1.737, 1.59, 8.117], [3.265, 9.526, 12.148], [8.158, 5.497, 5.91], [0.932, 2.723, 5.797], [3.029, 6.828, 6.116], [9.398, 4.848, 9.903], [9.733, 8.196, 11.823], [9.995, 9.21, 8.8], [9.948, 8.59, 10.266], [1.962, 2.784, 11.515], [6.322, 9.556, 6.314], [4.019, 7.942, 6.732], [8.679, 4.283, 8.588], [4.987, 5.558, 10.142], [7.725, 6.794, 10.303], [1.177, 5.092, 6.597], [6.14, 9.698, 7.932], [0.122, 8.522, 5.752], [3.034, 1.571, 11.64], [4.744, 5.787, 8.594], [5.435, 4.437, 5.979], [9.903, 0.354, 8.85], [6.397, 5.338, 12.808], [5.652, 0.36, 5.654], [0.051, 3.935, 6.375], [7.454, 1.828, 19.117], [9.838, 3.474, 7.769], [5.113, 4.427, 12.405], [8.956, 8.503, 7.788], [1.644, 10.468, 10.207], [3.081, 0.085, 10.951], [6.19, 2.319, 9.181], [4.578, 7.365, 8.169], [5.369, 8.294, 5.9], [9.338, 4.465, 5.421], [6.999, 7.843, 11.313], [8.583, 6.984, 5.51], [2.973, 9.179, 6.641], [0.785, 2.364, 10.445], [1.333, 9.26, 6.599], [5.412, 1.902, 7.816], [2.855, 4.071, 11.044], [9.041, 8.372, 6.166], [6.673, 8.197, 15.296], [1.845, 1.586, 6.497], [8.176, 8.585, 12.152], [5.596, 4.886, 7.541], [4.47, 4.223, 10.949], [5.78, 10.08, 9.471], [3.397, 1.702, 6.088], [0.244, 8.828, 12.845], [3.217, 5.222, 8.281], [0.969, 8.95, 8.155], [6.674, 5.241, 5.28], [7.368, 7.344, 23.042], [1.885, 0.372, 17.301], [0.824, 5.606, 23.416], [9.847, 0.354, 17.916], [8.877, 8.957, 18.072], [10.157, 2.164, 19.738], [3.266, 9.102, 23.463], [6.071, 9.093, 23.412], [3.584, 3.846, 21.639], [0.865, 3.857, 21.452], [4.969, 9.043, 19.917], [7.754, 3.86, 17.731], [3.266, 5.596, 23.457], [8.84, 0.347, 21.651], [7.366, 0.345, 23.039], [8.512, 9.098, 23.468], [1.146, 3.912, 19.362], [0.871, 0.348, 21.455], [10.218, 7.326, 17.988], [0.816, 2.109, 23.406], [3.59, 0.347, 21.648], [9.434, 9.119, 16.031], [6.121, 7.338, 21.454], [8.843, 7.351, 21.658], [3.244, 9.169, 17.344], [4.932, 3.672, 17.922], [4.411, 0.344, 17.999], [6.114, 3.843, 21.446], [3.26, 2.101, 23.458], [8.854, 5.74, 16.071], [6.031, 0.227, 19.283], [10.206, 9.131, 19.778], [3.556, 2.183, 17.837], [0.873, 7.363, 21.463], [1.783, 8.797, 15.677], [8.837, 3.853, 21.646], [4.704, 5.596, 21.929], [8.507, 2.098, 23.457], [9.955, 5.601, 21.942], [2.117, 3.85, 23.035], [3.72, 5.477, 18.056], [6.12, 0.34, 21.451], [5.212, 8.259, 17.612], [6.069, 5.589, 23.408], [6.247, 7.445, 19.376], [10.251, 5.583, 19.833], [1.211, 7.348, 19.356], [8.952, 5.562, 18.203], [6.065, 2.096, 23.404], [10.268, 3.942, 17.875], [6.606, 5.213, 14.347], [2.122, 7.351, 23.046], [2.117, 0.35, 23.04], [5.109, 5.885, 16.547], [4.706, 9.097, 21.934], [8.512, 5.594, 23.466], [9.95, 2.102, 21.932], [10.443, 1.937, 15.83], [0.822, 9.109, 23.426], [4.701, 2.097, 21.928], [5.001, 2.053, 19.815], [7.435, 5.558, 19.567], [7.477, 9.124, 19.532], [9.089, 2.31, 17.995], [2.192, 9.196, 19.202], [7.362, 3.846, 23.034], [0.975, 0.332, 19.33], [9.959, 9.102, 21.946], [3.591, 7.349, 21.65], [6.384, 3.686, 19.29], [2.186, 2.037, 19.357], [2.267, 5.61, 19.637], [10.59, 7.013, 15.514], [2.414, 3.991, 17.718], [10.867, -0.091, 15.994], [6.976, 10.133, 17.224], [6.973, 6.322, 15.922], [1.631, 2.295, 14.802], [3.801, 6.358, 14.974], [4.976, 8.63, 13.632], [2.619, 7.118, 13.436], [2.665, 7.215, 17.713], [7.601, 7.258, 17.743], [1.35, 3.181, 12.997], [2.035, 8.995, 13.664], [4.56, 9.654, 15.673], [1.394, 0.398, 14.187], [3.277, 2.391, 15.75], [1.288, 5.456, 13.395], [4.923, 5.755, 19.654]]}, "run_times": ["melt and quench of 2 cells with the learned potential PET-MAD, 64 runs (162 atoms): 2,588 to 4,811 s each on 4 vCPUs (AMD EPYC, Intel Xeon).", "r²SCAN relaxation, 127 runs (162 atoms): 123 to 1,212 s each on 16 vCPUs (AMD EPYC, Intel Xeon).", "HSE06 single point, 3 runs (162 atoms): 427 to 565 s each on 16 vCPUs (AMD EPYC)."]}